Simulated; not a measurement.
{"formula": "Sc3ZrMn8", "space_group": "P1", "property": "plasma frequency and Fermi velocity", "method": {"name": "r²SCAN", "program": "The DFT code and BoltzTraP2 26.3.1", "known_error": "In our tests on 28 metals, its plasma frequencies missed the measured ones by 13% in the median and were mostly too high, most of all in the magnets Fe and FeSn, at 1.7 and 2.6 times the measured."}, "notes": ["BoltzTraP2 interpolated the bands from 547 irreducible k-points. The sums over the Fermi surface are at 300 K, without spin–orbit coupling. The plasma frequency is Drude's, unscreened. All electrons are taken to have one mean free path λ, which isn't calculated. Correlations that make electrons heavier are left out.", "These are the figures of the magnetic order that is given, and can change much with that order.", "The remaining notes are on the crystal's structure and ground state.", "r²SCAN can give a metal moments that are too large, or that the real one lacks, and can choose the wrong order.", "r²SCAN's large moments on Mn made several metals' volumes over 5% too large in our tests."], "caution": "The crystal's structure or ground state is in some doubt; see the notes after the results.", "values": {"plasma_frequency_eV": 1.88, "rms_fermi_velocity_1e5_m_per_s": 1.68, "resistivity_times_mean_free_path_1e-16_ohm_m2": 25.3, "lowest_plasma_frequency_eV": 1.47, "highest_plasma_frequency_eV": 2.24, "resistivity_times_mean_free_path_along_best_axis_1e-16_ohm_m2": 18.8, "resistivity_times_mean_free_path_along_worst_axis_1e-16_ohm_m2": 37.8, "spin_polarisation_of_current_percent": -23}, "structure": {"cell": {"a": 5.178, "b": 5.234, "c": 8.988, "alpha": 74.05, "beta": 73.36, "gamma": 60.36}, "sites": [["Sc", "1a", 0, 0, 0], ["Sc", "1a", 0.1514, 0.1295, 0.6229], ["Sc", "1a", 0.624, 0.6284, 0.1245], ["Zr", "1a", 0.5295, 0.501, 0.4953], ["Mn", "1a", 0.074, 0.5658, 0.3123], ["Mn", "1a", 0.0779, 0.0643, 0.3126], ["Mn", "1a", 0.078, 0.5643, 0.809], ["Mn", "1a", 0.3021, 0.3146, 0.0606], ["Mn", "1a", 0.5745, 0.0666, 0.3129], ["Mn", "1a", 0.5761, 0.0652, 0.8098], ["Mn", "1a", 0.5771, 0.5646, 0.8096], ["Mn", "1a", 0.8431, 0.8169, 0.5616]], "relaxed_in": "r²SCAN", "starting_structure": "a calculated one from the Alexandria database"}, "ground_state": {"method": "r²SCAN", "program": "dft", "energy_above_hull_meV_per_atom": 24, "magnetic_order": "ferrimagnetic", "kind_of_order_is_decided_in_this_method": false}, "notes_on_the_results": {"notes": ["The plasma frequency is 2.24 eV at 10° from the normal to the ac plane, 1.83 at 9° from a and 1.47 at 5° from the normal to the ab plane, with a root mean square of 1.88.", "The resistivity times λ is 18.8 × 10⁻¹⁶ Ω m² at 12° from the normal to the ac plane, 25.7 at 10° from a and 37.8 at 4° from the normal to the ab plane, with a harmonic mean of 25.3.", "The mean plasma frequency is 1.17 eV for the majority spin and 1.47 eV for the minority spin, which add in squares. In these sums the two spins have 0.33 and 0.47 states per eV and atom, with root-mean-square velocities of 1.63 and 1.72 × 10⁵ m/s. With one relaxation time, the current's spin polarisation is 23%, in favour of the minority spin.", "The remaining notes are on the crystal's structure and ground state.", "The crystal's relaxation began in space group R3m with 12 atoms in the primitive cell, and didn't keep that symmetry.", "The magnetic order is undecided, since the lowest states are too close to rank with confidence."]}, "run_times": {"this_property": ["r²SCAN single point with band energies, 4 runs (12 atoms, 500 k-points, spin-polarised): from 1.8 min (bands at 320 k-points) to 2.1 min (bands at 203 k-points) on 16 vCPUs (AMD EPYC), summing to 7.9 min.", "BoltzTraP2, band interpolation and Boltzmann transport, 2 runs (12 atoms): 6 s (17 bands, 203 irreducible k-points) and 7 s (18 bands, 547 irreducible k-points) on 4 vCPUs (AMD EPYC).", "Together these used 2.1 vCPU-hours."]}}